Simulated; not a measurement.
{"formula": "Ba2Sc2O5", "space_group": "P4/mmm", "property": "Seebeck coefficient against doping and temperature", "of": {"carriers": "holes"}, "method": {"name": "Boltzmann equation at a constant relaxation time, on r²SCAN's bands with spin–orbit coupling", "program": "The DFT code and BoltzTraP2 26.3.1", "known_error": "In our only tests with gaps over 1 eV in r²SCAN, on three oxides and TiCoSb, whose gaps reach 2.2 eV, it fell short of all 14 measured coefficients, typically by a third. Our checks add no k-points between the lines that a note describes, so a value can occasionally be off by several times what they show, above all where many bands cross near an edge, as in a supercell."}, "notes": ["Each mass is that of one parabolic band with as many holes and the same conductivity or Seebeck coefficient.", "While one sign of carrier conducts, the coefficient depends on how the relaxation time changes with energy, and not on its length. The second set of values has scattering in proportion to the density of states, which in doped crystals missed measurements by more, nearly always falling short, and sometimes had the wrong sign.", "Doping only moves the Fermi level in the static crystal's bands, which is crude at 10²¹ per cm³. Phonon drag and polarons are left out, and whether the crystal can be so doped or so heated isn't calculated.", "The remaining notes are on the crystal's structure and ground state.", "The gap in r²SCAN is typically 20 to 30% too narrow, by our tests."], "caution": "Some of these results are doubtful; see the notes after them.", "structure": {"cell": {"a": 4.143, "c": 8.227}, "sites": [["Ba", "1a", 0, 0, 0], ["Ba", "1b", 0, 0, 0.5], ["Sc", "2h", 0.5, 0.5, 0.2389], ["O", "1c", 0.5, 0.5, 0], ["O", "4i", 0, 0.5, 0.2791]], "relaxed_in": "r²SCAN", "starting_structure": "a calculated one from the Alexandria database"}, "values": {"net_doping_per_cm3": [1e+18, 1e+19, 1e+20, 1e+21], "seebeck_coefficient_microvolt_per_K": {"300 K": [601, 403, 210, 83], "600 K": [705, 507, 312, 144], "900 K": [766, 568, 372, 188]}, "seebeck_coefficient_with_scattering_by_density_of_states_microvolt_per_K": {"300 K": [560, 362, 163, 38], "600 K": [640, 442, 246, 91], "900 K": [700, 502, 306, 133]}, "seebeck_coefficient_by_axis_microvolt_per_K": {"a": {"300 K": [601, 403, 210, 83], "600 K": [705, 507, 312, 144], "900 K": [766, 568, 371, 188]}, "c": {"300 K": [null, null, null, null], "600 K": [null, null, null, null], "900 K": [null, null, null, 312]}}, "conductivity_over_relaxation_time_1e18_per_ohm_m_s": {"300 K": [0.019, 0.19, 1.8, 13], "600 K": [0.015, 0.15, 1.5, 13], "900 K": [0.013, 0.13, 1.3, 12]}, "conductivity_over_relaxation_time_by_axis_1e18_per_ohm_m_s": {"a": {"300 K": [0.028, 0.28, 2.7, 20], "600 K": [0.022, 0.22, 2.2, 19], "900 K": [0.02, 0.2, 1.9, 18]}, "c": {"300 K": [null, null, null, null], "600 K": [null, null, null, null], "900 K": [null, null, null, 0.071]}}, "undoped_seebeck_coefficient_microvolt_per_K": {"900 K": -476}, "undoped_seebeck_coefficient_with_scattering_by_density_of_states_microvolt_per_K": {"900 K": -998}, "undoped_seebeck_coefficient_by_axis_microvolt_per_K": {"a": {"900 K": -304}, "c": {"900 K": -1161}}, "undoped_conductivity_over_relaxation_time_1e18_per_ohm_m_s": {"900 K": 5e-05}, "undoped_conductivity_over_relaxation_time_by_axis_1e18_per_ohm_m_s": {"a": {"900 K": 6e-05}, "c": {"900 K": 3e-05}}, "undoped_carriers_of_each_sign_per_cm3": {"900 K": 1100000000000000.0}, "fermi_level_below_the_valence_band_top_eV": {"300 K": [-0.12, -0.06, 0.01, 0.12], "600 K": [-0.3, -0.18, -0.06, 0.1], "900 K": [-0.51, -0.33, -0.14, 0.06]}, "conductivity_mass_in_electron_masses": {"300 K": [1.5, 1.5, 1.6, 2.2], "600 K": [1.9, 1.9, 1.9, 2.2], "900 K": [2.1, 2.1, 2.2, 2.3]}, "seebeck_mass_in_electron_masses": {"300 K": [2.3, 2.3, 2.3, 2.9], "600 K": [2.6, 2.6, 2.6, 2.9], "900 K": [2.8, 2.8, 2.8, 2.9]}, "highest_power_factor_over_relaxation_time_1e10_W_per_m_K2_s": {"300 K": 9.1, "600 K": 26, "900 K": 43}, "doping_at_that_power_factor_per_cm3": {"300 K": 8e+20, "600 K": 1e+21, "900 K": 1e+21}, "seebeck_coefficient_at_that_power_factor_microvolt_per_K": {"300 K": 90, "600 K": 144, "900 K": 188}, "with_a_coefficient_of_at_least_100_microvolt_per_K": {"highest_power_factor_over_relaxation_time_1e10_W_per_m_K2_s": {"300 K": 9.0}, "doping_at_that_power_factor_per_cm3": {"300 K": 6e+20}, "seebeck_coefficient_at_that_power_factor_microvolt_per_K": {"300 K": 100}}, "gap_of_these_bands_eV": 1.92}, "ground_state": {"method": "r²SCAN", "program": "dft", "energy_above_hull_meV_per_atom": 48, "magnetic_order": "none"}, "notes_on_the_results": {"notes": ["The bands have a gap of 1.92 eV, against a gap of 1.92 eV without spin–orbit coupling.", "Within 0.3 eV of their top, the valence bands have maxima at M (one valley) and at A (one valley, 0.08 eV lower). Valleys with a barrier of under 15 meV between them count as one. Where two bands cross, the interpolation can make the crossing look like a valley.", "The sums count the calculated bands' states within 1.2 eV of the band edges, with BoltzTraP2's limit on the Fermi function's argument (fd._FD_XMAX) set to 60. For the second set, our script finds the mean squared velocity at each energy in bins of 0.005 meV, on up to eight randomly shifted k-meshes.", "BoltzTraP2 interpolated the bands from 202 k-points that symmetry leaves distinct, and misses further points near the edges by about 1 meV. The crystal's lattice planes lie up to 8.2 Å apart, so each k-point near a band edge was put on a line of 12 across the zone, at right angles to those planes. As a check, the sums were repeated with lines of half as many, and with a Fourier series that is smoother from one line to the next, each time with other random shifts. That changes the given tables of Seebeck coefficients and conductivities by 5% or less, with a coefficient's size taken as at least 86 μV/K and at most 500. Any that it changes by over 5%, or doesn't give, is null, as is an axis's coefficient wherever its conductivity is. So is any mass or power factor that rests on one, or itself changes by over 10%, or whose best doping isn't settled.", "The undoped values hang on the gap, and the coefficient above all on the assumption that electrons and holes have the same relaxation time. At 900 K they hold only for a perfect crystal, since a real one's defects can outnumber so few carriers. At 300 and 600 K so few carriers cross the gap that they aren't given.", "The values without an axis are for grains of all orientations side by side. It can conduct under 5% as well along c as it does at best, so the coefficient there is of little use.", "The highest power factor is sought among the dopings of 10¹⁷ to 10²¹ per cm³ that give the coefficient the carriers' own sign, and leave the Fermi level within 0.5 eV of the gap. At 600 and 900 K it is still rising at one of those limits. At 300 K its coefficient is under 100 μV/K in size, so the carriers' own conduction of heat would leave a poor thermoelectric.", "The remaining notes are on the crystal's structure and ground state.", "Another structure of this formula, one from the Materials Project in space group Pbam, lies 29 meV per atom below the crystal."]}, "run_times": {"this_property": ["r²SCAN+SOC single point with band energies, 2 runs (9 atoms, 64 k-points): 14 s (bands at 40 k-points) and 17 s (bands at 48 k-points) on 16 vCPUs (Intel Xeon).", "r²SCAN+SOC single point with band energies (9 atoms, 64 k-points, bands at 3 k-points): 15 s on 4 vCPUs (Intel Xeon).", "r²SCAN+SOC single point with band energies (9 atoms, 64 k-points, bands at 137 k-points): 60 s on 4 vCPUs (Intel Xeon).", "BoltzTraP2, band interpolation and Boltzmann transport, 3 runs (9 atoms, 5 bands): from 10 s (202 irreducible k-points) to 11 s (117 irreducible k-points) on 4 vCPUs (AMD EPYC), summing to 32 s.", "BoltzTraP2, band interpolation and search for valleys (9 atoms, 5 bands, 71 irreducible k-points): 2 s on 4 vCPUs (Intel Xeon).", "Together these used 16 vCPU-minutes."]}}